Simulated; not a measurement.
{"formula": "V3CrMn2", "space_group": "P4/mmm", "property": "plasma frequency and Fermi velocity", "method": {"name": "r²SCAN", "program": "The DFT code and BoltzTraP2 26.3.1", "known_error": "In our tests on 28 metals, its plasma frequencies missed the measured ones by 13% in the median and were mostly too high, most of all in the magnets Fe and FeSn, at 1.7 and 2.6 times the measured."}, "notes": ["BoltzTraP2 interpolated the bands from 612 irreducible k-points. The sums over the Fermi surface are at 300 K, without spin–orbit coupling. The plasma frequency is Drude's, unscreened. All electrons are taken to have one mean free path λ, which isn't calculated. Correlations that make electrons heavier are left out.", "These are the figures of the magnetic order that is given, and can change much with that order.", "The remaining notes are on the crystal's structure and ground state.", "r²SCAN puts the magnetic metals Cr, Fe and Co too low in energy beside many of their compounds, so one that has been made can seem unstable, most of all where that element is among its competing phases.", "r²SCAN can give a metal moments that are too large, or that the real one lacks, and can choose the wrong order.", "r²SCAN's large moments on V made several metals' volumes over 5% too large in our tests."], "structure": {"cell": {"a": 2.952, "c": 8.826}, "sites": [["V", "1a", 0, 0, 0], ["V", "2g", 0, 0, 0.3344], ["Cr", "1d", 0.5, 0.5, 0.5], ["Mn", "2h", 0.5, 0.5, 0.1663]], "relaxed_in": "r²SCAN", "starting_structure": "a calculated one from the Alexandria database"}, "values": {"plasma_frequency_eV": 4.34, "rms_fermi_velocity_1e5_m_per_s": 4.93, "resistivity_times_mean_free_path_1e-16_ohm_m2": 14.0, "lowest_plasma_frequency_eV": 4.14, "highest_plasma_frequency_eV": 4.44, "resistivity_times_mean_free_path_along_best_axis_1e-16_ohm_m2": 13.0, "resistivity_times_mean_free_path_along_worst_axis_1e-16_ohm_m2": 16.6, "spin_polarisation_of_current_percent": -43}, "ground_state": {"method": "r²SCAN", "program": "dft", "energy_above_hull_meV_per_atom": 3, "magnetic_order": "ferrimagnetic"}, "notes_on_the_results": {"notes": ["The plasma frequency is 4.44 eV in the ab plane and 4.14 along c, with a root mean square of 4.34.", "The resistivity times λ is 13.0 × 10⁻¹⁶ Ω m² in the ab plane and 16.6 along c, with a harmonic mean of 14.0.", "The mean plasma frequency is 2.32 eV for the majority spin and 3.67 eV for the minority spin, which add in squares. In these sums the two spins have 0.10 and 0.28 states per eV and atom, with root-mean-square velocities of 5.18 and 4.84 × 10⁵ m/s. With one relaxation time, the current's spin polarisation is 43%, in favour of the minority spin."]}, "run_times": {"this_property": ["r²SCAN single point with band energies (6 atoms, 1,152 k-points, bands at 105 k-points, spin-polarised): 26 s on 4 vCPUs (AMD EPYC).", "r²SCAN single point with band energies, 4 runs (6 atoms, 1,152 k-points, spin-polarised): from 12 s (bands at 243 k-points) to 24 s (bands at 612 k-points) on 16 vCPUs, summing to 62 s.", "BoltzTraP2, band interpolation and Boltzmann transport, 3 runs (6 atoms): from 11 s (16 bands, 105 irreducible k-points) to 17 s (17 bands, 612 irreducible k-points) on 4 vCPUs (AMD EPYC), summing to 40 s.", "Together these used 21 vCPU-minutes."]}}